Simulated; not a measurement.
{"formula": "Cs2NiCrSe4", "space_group": "C2/c", "property": "band gap", "method": {"name": "HSE06, without phonons or spin–orbit coupling", "program": "dft", "known_error": "In our tests on 44 magnetic insulators of 3d metals, HSE06 missed the measured gap, mostly an edge of absorption, by 0.7 eV on average, and was usually too wide."}, "notes": ["Whether the gap is direct is judged in the zone of the magnetic cell, which is twice as large as the crystal's primitive cell and folds its bands.", "HSE06 can open a false gap in a magnetic chalcogenide, pnictide or intermetallic compound of V, Cr, Fe, Co or Ni that is really a metal, or make a real gap far too wide: in one of our tests three times the measured one.", "The remaining notes are on the crystal's structure and ground state.", "r²SCAN's large moments can open a gap in a chalcogenide or pnictide of Fe, Co or Ni that is really a metal, as FeSe is, though a real gap may also be over twice as wide.", "r²SCAN+rVV10 can choose the wrong magnetic order, or give one to a crystal that really has none."], "structure": {"cell": {"a": 14.713, "b": 5.518, "c": 13.432, "beta": 117.16}, "sites": [["Cs", "8f", 0.1808, 0.2461, 0.0993], ["Ni", "4e", 0, 0.0114, 0.25], ["Cr", "4e", 0, 0.498, 0.25], ["Se", "8f", 0.0576, 0.2556, 0.6535], ["Se", "8f", 0.1329, 0.2576, 0.3724]], "relaxed_in": "r²SCAN+rVV10", "starting_structure": "a calculated one from the Alexandria database"}, "values": {"band_gap_eV": 1.44, "gap_type": "indirect, but nearly direct", "least_direct_gap_eV": 1.46}, "ground_state": {"method": "r²SCAN+rVV10", "program": "dft", "energy_above_hull_meV_per_atom": 61, "band_gap_eV": 0.42, "magnetic_order": "antiferromagnetic"}, "notes_on_the_results": {"notes": ["The remaining notes are on the crystal's structure and ground state.", "The crystal's relaxation began in space group Fddd with 16 atoms in the primitive cell, and didn't keep that symmetry."]}, "run_times": {"this_property": ["HSE06 single point with band energies (32 atoms, 6 k-points, bands at 8 k-points, spin-polarised): 3.0 min on 32 vCPUs (AMD EPYC)."]}}